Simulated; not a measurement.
{"formula": "YAu4Bi", "space_group": "F-43m", "property": "Mössbauer parameters", "of": {"nucleus": "197Au"}, "method": {"name": "r²SCAN", "program": "dft", "known_error": "Those of linear gold(I) were 11 to 38% too small, and those of square-planar gold(III) up to 1.9 mm/s off, most of all where the measured one is near zero."}, "notes": ["Spin–orbit coupling is left out, which can move the gradients at and beside Au and Bi. In our tests it moved some heavy elements' by next to nothing, and Bi's in Bi₂Se₃ by over half."], "structure": {"cell": {"a": 7.98}, "sites": [["Y", "4a", 0, 0, 0], ["Au", "16e", 0.6253, 0.6253, 0.6253], ["Bi", "4c", 0.25, 0.25, 0.25]], "relaxed_in": "r²SCAN", "starting_structure": "a calculated one from the Alexandria database"}, "values": {"sites": {"Au": {"isomer_shift_mm_per_s": null, "quadrupole_splitting_mm_per_s": -2.42, "Vzz_1e21_V_per_m2": -22.8, "asymmetry": 0, "Vzz_axis": "along ⟨111⟩"}}}, "ground_state": {"method": "r²SCAN", "program": "dft", "energy_above_hull_meV_per_atom": 89, "magnetic_order": "none"}, "notes_on_the_results": {"notes": ["The parameters are for atoms at rest. Velocities are for the γ ray of 77.3 keV. The splitting has the sign of eQVzz, for the ground level's tabulated quadrupole moment Q of +547 mb (Stone, IAEA, INDC(NDS)-0833, 2021).", "At Au the isomer shift comes out as +1.51 mm/s.", "By Löwdin's projections in the DFT code, Au's d orbitals hold 9.70 electrons, and dxy + dx²−y² − (dxz + dyz)/2 − dz² is 0.00, with z along the axis of Vzz. These counts move charge from anions to cations, so they compare only between sites with like neighbours, and to about 0.03 electron. A positive imbalance makes Vzz more positive, but uneven p orbitals, which aren't counted, often outweigh it.", "The isomer shift is against a source in Pt, from the density at the nucleus by a straight line that is fitted to the measured shifts of 12 sites. It misses those by nearly a fifth of their range, so the shift isn't given as a value."]}, "run_times": {"this_property": ["r²SCAN single point with electric field gradients (6 atoms, 15×15×15 k-mesh): 26 s on 4 vCPUs (Intel Xeon).", "r²SCAN single point with electric field gradients on a coarser k-mesh as a check (6 atoms, 11×11×11 k-mesh): 14 s on 4 vCPUs (Intel Xeon).", "r²SCAN single point (6 atoms, 9×9×9 k-mesh): 7 s on 4 vCPUs (AMD EPYC).", "Together these used 3.1 vCPU-minutes."]}}